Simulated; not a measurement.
{"formula": "Pr2Ni2Cd", "space_group": "P4/mbm", "property": "Bader charges", "method": {"name": "r²SCAN, with Bader's analysis of the density", "program": "our DFT code", "known_error": "In our tests on ten compounds of lanthanides with 4f in the core, our DFT code's charge on the lanthanide was 0.03 to 0.08 e higher than VASP's, and no other element's differed by more."}, "notes": ["A Bader charge is not an oxidation state: in a salt it's usually smaller, and in an alloy it also counts how the atoms share the space.", "Our own script averages the atoms' charges, and gives any maximum of the density on a bond between two like atoms of a non-metal or metalloid to those atoms.", "Electrons between the atoms, as in an electride, count as an atom's unless the density has a maximum there.", "The remaining notes are on the crystal's structure and ground state.", "A real form can lie above another if it is made at high pressure or temperature. DFT can also misrank two forms, as r²SCAN puts rutile above anatase, and hcp Co above bcc.", "Pr is calculated as trivalent, with its 4f electrons held in the core, so their moment and levels are left out. Its PAW file is pslibrary's, regenerated with an added f projector that was set by agreement with VASP."], "values": {"mean_charges_e": {"Pr": 1.3, "Ni": -0.98, "Cd": -0.63}, "mean_basin_volumes_Å3": {"Pr": 21.5, "Ni": 19.8, "Cd": 26.6}}, "structure": {"cell": {"a": 7.536, "c": 3.847}, "sites": [["Pr", "4g", 0.1791, 0.6791, 0], ["Ni", "4h", 0.3863, 0.8863, 0.5], ["Cd", "2b", 0, 0, 0.5]], "relaxed_in": "r²SCAN", "starting_structure": "a measured one from the Crystallography Open Database"}, "ground_state": {"method": "r²SCAN", "program": "our DFT code", "energy_above_hull_meV_per_atom": 22, "magnetic_order_without_4f_moments": "none"}, "notes_on_the_results": {"notes": ["The remaining notes are on the crystal's structure and ground state.", "The crystal lies 22 meV per atom above another structure of this formula, one built by analogy with a form of La₂Ni₂Cd, in space group Cmmm."]}, "run_times": {"this_property": ["Our DFT code, r²SCAN single point with Bader charges (10 atoms, 400 k-points): 42 s on 4 vCPUs (AMD EPYC)."]}}